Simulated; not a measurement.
{"material": "LaYO₃/Ba₀.₅Pb₀.₅HfO₃ on LaYO₃(001)", "family": "junctions of perovskite oxides", "design": {"substrate": "LaYO3", "face": "001", "first": "LaYO3", "second": "Ba0.5Pb0.5HfO3"}, "junction": "LaYO₃/Ba₀.₅Pb₀.₅HfO₃ on LaYO₃(001)", "structure": "perovskite", "substrate": "LaYO₃", "face": "(001)", "method": {"program": "dft", "version": "0.2.0 for most permittivities and relaxations of superlattices", "settings": "PAW at 520 eV. Each layer is relaxed in r²SCAN as a strained bulk crystal. Its band edges are those of a dielectric-dependent hybrid, which is PBE0 with its share of exact exchange set once to the inverse of the layer's electronic permittivity in r²SCAN. r²SCAN adds the shifts from a finer k-mesh and from spin–orbit coupling. The potentials at the atoms of an r²SCAN superlattice line up the two layers, whose middles are held while the interfaces relax, and the barriers are the mean of its two interfaces'."}, "check_against_measurements": {"summary": "The barrier for holes was compared with five measured junctions (Schafranek et al., 2011; Treske et al., 2015; Baniecki et al., 2017; Kim et al., 2019; Hoffmann et al., 2026), which are too few for a verdict. Two of the five are photoemission values that their authors think 0.3 and 0.4 eV too small, and two more junctions were left out since laboratories disagree. Its mean error was 0.58 eV in a value, more than the measured values' mean size of 0.34 eV, and 0.43 eV in a change between two junctions, which beats predicting no change (0.73 eV) only through one of the five. Two barriers calculated as 1.1 eV were measured as 0.16 and 0.30 eV, and one calculated as −0.54 eV as 0.15 eV. HSE06, which hadn't been chosen beforehand, did better on the same five, with 0.37 eV in a value and 0.16 eV in a change. The barrier for electrons did worse than predicting no change, with a mean error of 1.2 eV on six junctions, whose values were derived from valence offsets and gaps, or from tunnelling fits that their authors call underestimates (Kim et al., 2017 and 2019; Cho et al., 2021). Alloys and the gaps are unchecked.", "properties": {"barrier for holes": {"bar": "missed, with too few cases, an error in a change of 0.43 eV, against a bar of 0.35 and 0.73 for predicting no change, and an error in a value of 0.58 eV, against a bar of 0.17", "least_change_taken_as_resolved": "0.75 eV"}}, "failed": {"barrier for electrons": "an error in a change of 0.83 eV, against a bar of 0.13 and 0.27 for predicting no change"}}, "warnings": "An alloy is one small ordered cell, the interfaces are undoped, and the atoms don't vibrate. Whether a layer could be grown, or would relax its strain, separate or take another structure, is untested. Each bulk layer keeps a centre of inversion, so a ferroelectric is calculated unpolarised. The superlattice's free planes can polarise. In five junctions with a titanate, barring their moves in the plane changed the r²SCAN line-up by up to 0.05 eV. Relaxed in the DFT code's r²SCAN, eleven alloys' lattice constants lay from 0.1% below to 0.8% above the interpolated ones, so an alloy's strains can be out by that much. Two B cations in equal amounts are in rock-salt order, whose gap may be far from a random alloy's. The layers share an AO plane at one interface and a BO₂ plane at the other, and the barriers are the mean of the two. Those planes leave no charge even where the cations' valences differ, so any electron gas is left out.", "definitions": "The barrier for electrons is the second layer's conduction edge less the first's, and that for holes is the first's valence edge less the second's. Of the four methods, the last is the result, and the only one that the check against measurements speaks of. The substrate only sets the lattice in the plane. Strain is positive under tension, against a lattice that in an alloy is interpolated linearly between calculated ones.", "barriers_from_the_first_layer_into_the_second_eV": {"r²SCAN": {"electrons": -1.012, "holes": 0.229}, "HSE06": {"electrons": -1.417, "holes": -0.007}, "dielectric-dependent hybrid": {"electrons": -1.514, "holes": -0.158}, "that hybrid with spin–orbit coupling": {"electrons": -2.128, "holes": -0.153}}, "calculated_alignment": "straddling (type I)", "layers": [{"material": "LaYO₃", "is_an_ordered_model_of_an_alloy": false, "strains_along_the_cell_vectors_in_the_plane_percent": [0.0, 0.0], "principal_strains_in_the_plane_percent": [0.0, 0.0], "strain_along_the_growth_percent": 0.22, "mean_bonds_A": {"Y–O": 2.265}, "mean_B_O_B_angles_degrees": {"in the plane": 140.8, "across the plane": 136.4}, "electronic_permittivity_r2scan": 4.25, "share_of_exact_exchange": 0.235, "orbitals_of_the_edges_r2scan": {"valence": {"O 2p": 0.931, "Y 4p": 0.007, "Y 4d": 0.006, "La 5p": 0.025, "La 5d": 0.017, "La 4f": 0.008}, "conduction": {"O 2p": 0.02, "Y 4d": 0.371, "La 5d": 0.129, "La 4f": 0.479}}, "gap_eV": {"r²SCAN": 4.931, "HSE06": 6.247, "dielectric-dependent hybrid": 6.854, "that hybrid with spin–orbit coupling": 6.857}, "structure_before_relaxing_A": {"symbols": ["O", "O", "O", "O", "O", "O", "O", "O", "O", "O", "O", "O", "Y", "Y", "Y", "Y", "La", "La", "La", "La"], "cell": [[6.0, 0.0, 0.0], [0.0, 6.0, 0.0], [0.0, 0.0, 8.486]], "positions": [[1.35, 1.65, -0.212132], [4.35, 1.35, 0.212132], [1.65, 4.65, -0.212132], [4.65, 4.35, 0.212132], [0.300025, 0.0, 2.1215], [2.699975, 3.0, 2.1215], [1.35, 1.65, 4.455132], [4.35, 1.35, 4.030868], [1.65, 4.65, 4.455132], [4.65, 4.35, 4.030868], [-0.300025, 0.0, 6.3645], [3.300025, 3.0, 6.3645], [0.0, 0.0, 0.0], [3.0, 3.0, 0.0], [0.0, 0.0, 4.243], [3.0, 3.0, 4.243], [3.0, 0.0, 2.1215], [0.0, 3.0, 2.1215], [3.0, 0.0, 6.3645], [0.0, 3.0, 6.3645]]}, "structure_after_relaxing_A": {"symbols": ["O", "O", "O", "O", "O", "O", "O", "O", "O", "O", "O", "O", "Y", "Y", "Y", "Y", "La", "La", "La", "La"], "cell": [[6.0, 0.0, 0.0], [0.0, 6.0, 0.0], [0.0, 0.0, 8.504661]], "positions": [[1.162047, 1.843733, 7.923066], [4.162047, 1.156267, 0.581595], [1.837953, 4.843733, 7.923066], [4.837953, 4.156267, 0.581595], [0.774697, 0.35111, 2.126165], [2.225303, 3.35111, 2.126165], [1.162047, 1.843733, 4.833925], [4.162047, 1.156267, 3.670736], [1.837953, 4.843733, 4.833925], [4.837953, 4.156267, 3.670736], [5.225303, -0.35111, 6.378496], [3.774697, 2.64889, 6.378496], [-0.0, 0.0, -0.0], [3.0, 3.0, -0.0], [0.0, -0.0, 4.25233], [3.0, 3.0, 4.25233], [3.077594, -0.268377, 2.126165], [-0.077594, 2.731623, 2.126165], [2.922406, 0.268377, 6.378496], [0.077594, 3.268377, 6.378496]]}}, {"material": "Ba₀.₅Pb₀.₅HfO₃", "is_an_ordered_model_of_an_alloy": true, "strains_along_the_cell_vectors_in_the_plane_percent": [2.37, 2.37], "principal_strains_in_the_plane_percent": [2.37, 2.37], "strain_along_the_growth_percent": -0.47, "mean_bonds_A": {"Hf–O": 2.106}, "mean_B_O_B_angles_degrees": {"in the plane": 172.4, "across the plane": 174.0}, "electronic_permittivity_r2scan": 4.88, "share_of_exact_exchange": 0.205, "orbitals_of_the_edges_r2scan": {"valence": {"O 2p": 0.793, "Pb 6s": 0.178, "Pb 6p": 0.026}, "conduction": {"O 2p": 0.014, "Hf 5d": 0.955, "Pb 6p": 0.028}}, "gap_eV": {"r²SCAN": 4.148, "HSE06": 4.823, "dielectric-dependent hybrid": 5.182, "that hybrid with spin–orbit coupling": 4.576}, "structure_before_relaxing_A": {"symbols": ["O", "O", "O", "O", "O", "O", "O", "O", "O", "O", "O", "O", "Hf", "Hf", "Hf", "Hf", "Ba", "Pb", "Ba", "Pb"], "cell": [[6.0, 0.0, 0.0], [0.0, 6.0, 0.0], [0.0, 0.0, 8.172257]], "positions": [[1.35, 1.65, -0.204324], [4.35, 1.35, 0.204324], [1.65, 4.65, -0.204324], [4.65, 4.35, 0.204324], [0.299974, 0.0, 2.043064], [2.700026, 3.0, 2.043064], [1.35, 1.65, 4.290452], [4.35, 1.35, 3.881805], [1.65, 4.65, 4.290452], [4.65, 4.35, 3.881805], [-0.299974, 0.0, 6.129193], [3.299974, 3.0, 6.129193], [0.0, 0.0, 0.0], [3.0, 3.0, 0.0], [0.0, 0.0, 4.086129], [3.0, 3.0, 4.086129], [3.0, 0.0, 2.043064], [0.0, 3.0, 2.043064], [3.0, 0.0, 6.129193], [0.0, 3.0, 6.129193]]}, "structure_after_relaxing_A": {"symbols": ["O", "O", "O", "O", "O", "O", "O", "O", "O", "O", "O", "O", "Hf", "Hf", "Hf", "Hf", "Ba", "Pb", "Ba", "Pb"], "cell": [[6.0, 0.0, 0.0], [0.0, 6.0, 0.0], [0.0, 0.0, 8.248715]], "positions": [[1.467119, 1.532993, 8.054375], [4.442077, 1.442171, -0.00055], [1.557923, 4.557829, 8.249265], [4.532881, 4.467007, 0.19434], [0.106715, -0.00856, 2.062179], [3.011874, 2.892615, 2.062179], [1.467119, 1.532993, 4.318698], [4.442077, 1.442171, 4.124907], [1.557923, 4.557829, 4.123808], [4.532881, 4.467007, 3.930017], [5.893285, 0.00856, 6.186536], [2.988126, 3.107385, 6.186536], [0.0, 0.0, 0.0], [3.0, 3.0, 0.0], [0.0, 0.0, 4.124357], [3.0, 3.0, 4.124357], [2.967321, 0.032139, 2.062179], [-0.279585, 3.275692, 2.062179], [3.032679, -0.032139, 6.186536], [0.279585, 2.724308, 6.186536]]}}], "superlattice": {"thicknesses_A": {"Ba₀.₅Pb₀.₅HfO₃": 22.7, "LaYO₃": 27.6}, "atoms_held": [1, 3, 6, 8, 11, 14, 17, 20, 23, 26, 29, 31, 34, 36, 39, 42, 45, 48, 51, 53, 56, 59, 63, 66, 70, 73, 76, 79, 82, 85, 89, 92, 95, 98, 102, 105, 108, 111, 115, 118], "structure_before_relaxing_A": {"symbols": ["O", "O", "O", "O", "O", "O", "O", "O", "O", "O", "O", "O", "O", "O", "O", "O", "O", "O", "O", "O", "O", "O", "O", "O", "O", "O", "O", "O", "O", "O", "O", "O", "O", "Hf", "Hf", "Hf", "Hf", "Hf", "Hf", "Hf", "Hf", "Hf", "Hf", "Hf", "Ba", "Ba", "Ba", "Pb", "Pb", "Pb", "Ba", "Ba", "Pb", "Pb", "Pb", "O", "O", "O", "O", "O", "O", "O", "O", "O", "O", "O", "O", "O", "O", "O", "O", "O", "O", "O", "O", "O", "O", "O", "O", "O", "O", "O", "O", "O", "O", "O", "O", "O", "O", "O", "O", "O", "O", "O", "Y", "Y", "Y", "Y", "Y", "Y", "Y", "Y", "Y", "Y", "Y", "Y", "Y", "La", "La", "La", "La", "La", "La", "La", "La", "La", "La", "La", "La", "La"], "cell": [[6.0, 0.0, 0.0], [0.0, 6.0, 0.0], [0.0, 0.0, 50.324115]], "positions": [[1.467119, 1.532993, 50.129775], [1.467119, 1.532993, 8.054375], [1.467119, 1.532993, 16.30309], [4.442077, 1.442171, 8.248165], [4.442077, 1.442171, 16.49688], [1.557923, 4.557829, 0.00055], [1.557923, 4.557829, 8.249265], [1.557923, 4.557829, 16.49798], [4.532881, 4.467007, 8.443055], [4.532881, 4.467007, 16.69177], [0.106715, 5.99144, 2.062179], [0.106715, 5.99144, 10.310894], [0.106715, 5.99144, 18.559609], [3.011874, 2.892615, 2.062179], [3.011874, 2.892615, 10.310894], [3.011874, 2.892615, 18.559609], [1.467119, 1.532993, 4.318698], [1.467119, 1.532993, 12.567413], [1.467119, 1.532993, 20.816128], [4.442077, 1.442171, 4.124907], [4.442077, 1.442171, 12.373622], [4.442077, 1.442171, 20.622337], [1.557923, 4.557829, 4.123808], [1.557923, 4.557829, 12.372523], [1.557923, 4.557829, 20.621238], [4.532881, 4.467007, 3.930017], [4.532881, 4.467007, 12.178732], [4.532881, 4.467007, 20.427447], [5.893285, 0.00856, 6.186536], [5.893285, 0.00856, 14.435251], [2.988126, 3.107385, 6.186536], [2.988126, 3.107385, 14.435251], [2.988126, 3.107385, 22.683966], [0.0, 0.0, 0.0], [0.0, 0.0, 8.248715], [0.0, 0.0, 16.49743], [3.0, 3.0, 8.248715], [3.0, 3.0, 16.49743], [0.0, 0.0, 4.124357], [0.0, 0.0, 12.373072], [0.0, 0.0, 20.621787], [3.0, 3.0, 4.124357], [3.0, 3.0, 12.373072], [3.0, 3.0, 20.621787], [2.967321, 0.032139, 2.062179], [2.967321, 0.032139, 10.310894], [2.967321, 0.032139, 18.559609], [5.720415, 3.275692, 2.062179], [5.720415, 3.275692, 10.310894], [5.720415, 3.275692, 18.559609], [3.032679, 5.967861, 6.186536], [3.032679, 5.967861, 14.435251], [0.279585, 2.724308, 6.186536], [0.279585, 2.724308, 14.435251], [0.279585, 2.724308, 22.683966], [1.162047, 1.843733, 24.228537], [1.162047, 1.843733, 32.733198], [1.162047, 1.843733, 41.237859], [4.162047, 1.156267, 25.391727], [4.162047, 1.156267, 33.896388], [4.162047, 1.156267, 42.401049], [4.162047, 1.156267, 0.581595], [1.837953, 4.843733, 24.228537], [1.837953, 4.843733, 32.733198], [1.837953, 4.843733, 41.237859], [4.837953, 4.156267, 25.391727], [4.837953, 4.156267, 33.896388], [4.837953, 4.156267, 42.401049], [4.837953, 4.156267, 0.581595], [0.774697, 0.35111, 26.936297], [0.774697, 0.35111, 35.440958], [0.774697, 0.35111, 43.945619], [2.225303, 3.35111, 26.936297], [2.225303, 3.35111, 35.440958], [2.225303, 3.35111, 43.945619], [1.162047, 1.843733, 29.644057], [1.162047, 1.843733, 38.148718], [1.162047, 1.843733, 46.653379], [4.162047, 1.156267, 28.480868], [4.162047, 1.156267, 36.985529], [4.162047, 1.156267, 45.49019], [1.837953, 4.843733, 29.644057], [1.837953, 4.843733, 38.148718], [1.837953, 4.843733, 46.653379], [4.837953, 4.156267, 28.480868], [4.837953, 4.156267, 36.985529], [4.837953, 4.156267, 45.49019], [5.225303, 5.64889, 22.683967], [5.225303, 5.64889, 31.188628], [5.225303, 5.64889, 39.693289], [5.225303, 5.64889, 48.19795], [3.774697, 2.64889, 31.188628], [3.774697, 2.64889, 39.693289], [3.774697, 2.64889, 48.19795], [0.0, 0.0, 24.810132], [0.0, 0.0, 33.314793], [0.0, 0.0, 41.819454], [3.0, 3.0, 24.810132], [3.0, 3.0, 33.314793], [3.0, 3.0, 41.819454], [3.0, 3.0, 0.0], [0.0, 0.0, 29.062462], [0.0, 0.0, 37.567123], [0.0, 0.0, 46.071784], [3.0, 3.0, 29.062462], [3.0, 3.0, 37.567123], [3.0, 3.0, 46.071784], [3.077594, 5.731623, 26.936297], [3.077594, 5.731623, 35.440958], [3.077594, 5.731623, 43.945619], [5.922406, 2.731623, 26.936297], [5.922406, 2.731623, 35.440958], [5.922406, 2.731623, 43.945619], [2.922406, 0.268377, 22.683967], [2.922406, 0.268377, 31.188628], [2.922406, 0.268377, 39.693289], [2.922406, 0.268377, 48.19795], [0.077594, 3.268377, 31.188628], [0.077594, 3.268377, 39.693289], [0.077594, 3.268377, 48.19795]]}, "structure_after_relaxing_A": {"symbols": ["O", "O", "O", "O", "O", "O", "O", "O", "O", "O", "O", "O", "O", "O", "O", "O", "O", "O", "O", "O", "O", "O", "O", "O", "O", "O", "O", "O", "O", "O", "O", "O", "O", "Hf", "Hf", "Hf", "Hf", "Hf", "Hf", "Hf", "Hf", "Hf", "Hf", "Hf", "Ba", "Ba", "Ba", "Pb", "Pb", "Pb", "Ba", "Ba", "Pb", "Pb", "Pb", "O", "O", "O", "O", "O", "O", "O", "O", "O", "O", "O", "O", "O", "O", "O", "O", "O", "O", "O", "O", "O", "O", "O", "O", "O", "O", "O", "O", "O", "O", "O", "O", "O", "O", "O", "O", "O", "O", "O", "Y", "Y", "Y", "Y", "Y", "Y", "Y", "Y", "Y", "Y", "Y", "Y", "Y", "La", "La", "La", "La", "La", "La", "La", "La", "La", "La", "La", "La", "La"], "cell": [[6.0, 0.0, 0.0], [0.0, 6.0, 0.0], [0.0, 0.0, 50.324115]], "positions": [[1.241288, 1.587357, 49.796099], [1.467119, 1.532993, 8.054375], [1.462721, 1.489971, 16.329071], [4.442077, 1.442171, 8.248165], [4.449879, 1.481804, 16.557561], [1.701297, 4.755474, -0.520553], [1.557923, 4.557829, 8.249265], [1.392981, 4.422337, 16.459641], [4.532881, 4.467007, 8.443055], [4.39527, 4.570681, 16.593281], [0.248385, 5.808762, 2.036819], [0.106715, 5.99144, 10.310894], [0.160988, 5.818301, 18.556478], [2.650268, 3.039978, 2.117208], [3.011874, 2.892615, 10.310894], [2.671816, 3.021574, 18.551013], [1.520054, 1.424686, 4.296826], [1.467119, 1.532993, 12.567413], [1.555883, 1.433219, 20.82354], [4.437817, 1.419692, 4.069381], [4.442077, 1.442171, 12.373622], [4.489394, 1.521672, 20.312589], [1.425378, 4.430436, 4.255557], [1.557923, 4.557829, 12.372523], [1.530091, 4.560898, 20.821851], [4.470936, 4.484269, 3.94487], [4.532881, 4.467007, 12.178732], [4.358842, 4.64793, 20.603639], [5.869621, -0.225865, 6.182786], [5.893285, 0.00856, 14.435251], [2.929035, 3.121645, 6.183163], [2.988126, 3.107385, 14.435251], [3.344593, 2.643214, 22.618573], [-0.057235, 0.003397, -0.085249], [0.0, 0.0, 8.248715], [-0.020039, -0.006798, 16.486546], [3.0, 3.0, 8.248715], [3.079393, 3.015434, 16.49017], [0.011495, 0.059331, 4.14303], [0.0, 0.0, 12.373072], [-0.00967, 0.025446, 20.630429], [3.062864, 2.984157, 4.104999], [3.0, 3.0, 12.373072], [3.078526, 3.030246, 20.644178], [2.977798, -0.031547, 2.11943], [2.967321, 0.032139, 10.310894], [3.0137, 0.055854, 18.576349], [6.086836, 3.338498, 2.176479], [5.720415, 3.275692, 10.310894], [6.303084, 3.283862, 18.445091], [3.037691, 6.022805, 6.205746], [3.032679, 5.967861, 14.435251], [0.387565, 3.191131, 6.14591], [0.279585, 2.724308, 14.435251], [-0.000289, 2.749295, 22.690342], [1.030208, 1.989972, 24.50745], [1.162047, 1.843733, 32.733198], [1.164701, 1.846403, 41.244932], [4.235726, 1.221422, 25.309056], [4.162047, 1.156267, 33.896388], [4.190705, 1.181622, 42.42567], [4.215628, 1.021349, 0.121548], [2.097711, 5.071916, 24.271762], [1.837953, 4.843733, 32.733198], [1.83833, 4.843609, 41.239684], [4.799964, 4.235733, 25.364627], [4.837953, 4.156267, 33.896388], [4.81962, 4.182803, 42.430476], [4.979843, 4.132235, 0.184863], [0.811079, 0.325374, 26.923048], [0.774697, 0.35111, 35.440958], [0.806409, 0.356093, 43.956287], [2.221578, 3.385316, 26.922054], [2.225303, 3.35111, 35.440958], [2.216251, 3.354365, 43.948296], [1.212304, 1.811797, 29.65782], [1.162047, 1.843733, 38.148718], [1.213156, 1.799189, 46.730281], [4.228464, 1.210592, 28.400334], [4.162047, 1.156267, 36.985529], [4.205526, 1.155253, 45.494233], [1.813507, 4.806685, 29.688137], [1.837953, 4.843733, 38.148718], [1.854601, 4.817834, 46.697916], [4.816205, 4.200719, 28.417889], [4.837953, 4.156267, 36.985529], [4.850821, 4.159712, 45.5139], [5.523611, 6.279352, 22.621206], [5.223552, 5.650451, 31.180203], [5.225303, 5.64889, 39.693289], [5.357708, 5.691885, 48.247394], [3.789448, 2.64908, 31.180309], [3.774697, 2.64889, 39.693289], [3.7637, 2.68106, 48.155201], [0.106448, -0.054171, 24.830035], [0.0, 0.0, 33.314793], [0.012274, 0.002983, 41.823013], [2.96758, 3.019209, 24.83068], [3.0, 3.0, 33.314793], [2.997197, 3.003334, 41.822129], [3.084833, 2.994619, -0.048784], [0.020533, -0.004701, 29.044513], [0.0, 0.0, 37.567123], [0.048097, -0.012505, 46.073475], [3.015253, 3.013988, 29.041255], [3.0, 3.0, 37.567123], [2.998214, 2.986948, 46.066352], [3.156414, 5.748926, 26.860287], [3.077594, 5.731623, 35.440958], [3.114592, 5.728111, 43.953715], [5.915446, 2.705355, 26.869195], [5.922406, 2.731623, 35.440958], [5.909938, 2.727983, 43.946435], [3.075751, 0.148162, 22.550504], [2.917136, 0.27029, 31.184011], [2.922406, 0.268377, 39.693289], [2.931923, 0.257159, 48.248214], [0.099698, 3.267908, 31.171325], [0.077594, 3.268377, 39.693289], [0.081141, 3.236431, 48.265629]]}}, "run_times": ["r²SCAN relaxation of a strained layer in the DFT code, 4 runs (20 atoms): 37 to 161 s each on 16 vCPUs (AMD EPYC, Intel Xeon).", "r²SCAN bands and permittivity of a strained layer in the DFT code, 2 runs (20 atoms): 234 to 337 s each on 16 vCPUs (AMD EPYC, Intel Xeon).", "r²SCAN, HSE06, dielectric-dependent hybrid and spin–orbit levels of a strained layer in the DFT code, 2 runs (20 atoms): 204 to 748 s each on 16 vCPUs (AMD EPYC, Intel Xeon).", "r²SCAN relaxation of the superlattice (120 atoms): 716 s on 16 vCPUs (Intel Xeon)."]}